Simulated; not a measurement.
{"material": "RhSi on ZnTe(110)", "family": "semiconductors under one contact", "design": {"semiconductor": "ZnTe", "face": "(110)", "contact": "RhSi"}, "name": "RhSi on ZnTe(110)", "semiconductor": "ZnTe", "semiconductor_face": "(110)", "contact": "RhSi", "contact_structure": "FeSi type", "contact_space_group": "P2_13", "spin": "none, so any magnetic order is left out", "terminating_element": null, "segregated_element": null, "method": "Periodic cells of alternating semiconductor and contact, each with two interfaces and its own orientation of the contact, which takes the strain. The learned potential PET-MAD chose each cell's endings and arrangement. Our DFT code then relaxed all but the semiconductor's middle in r²SCAN (PAW, 480 eV). A barrier joins r²SCAN's Fermi level to the bulk's HSE06 band edges through the electrostatic potential in that middle, with spin–orbit coupling in the valence edge. It and the interface energy are means of the cell's two interfaces. The interface energy is against the bulk semiconductor and the strained contact, whose strain energy is the learned potential's, at the chemical potentials given, which are in the middle of any range that is left free, and against the pure element for any added atoms. That with no reservoir has each cell at the potentials that favour it least, of those that the two crystals allow. A relaxation has settled once its forces are under 0.12 eV/Å and the next step promises under 0.03 eV, or once they are under 0.35 eV/Å and two steps have gained under 0.03 eV.", "check_against_measurements": {"summary": "The calculated electron barriers were compared with 84 published values, for cleanly laid metals and a few silicides on 16 semiconductors, and their difference between two semiconductors under one contact was 0.42 eV off (root mean square), or 0.38 eV without two partly finished cases. Diamond, SiC, GaN and ZnO were then set aside, as their barriers had been 0.6 to 1.2 eV off in separate checks of changing the contact, and on the other eleven it was 0.30 eV off, against 0.58 eV for predicting none, with barriers that were 0.16 eV too low on average, and nearly 0.4 eV on ZnS, ZnTe and CdTe. The difference between two contacts on one III–V crystal was worse than predicting none, and so was that between two nitrides or other such compounds on Si or Ge. On Ge, counting a later comparison, six of the seven contacts that were calculated under 0.35 eV measure 0.49 to 0.60. The ordered alloys, InAs, GaSb, AlSb, AlP, BP, BAs, BeTe, CdSe, the polar faces of CdS, compound contacts on any of these but Si and Ge, hole barriers, interface energies and the effect of changing the face are unchecked.", "properties": {"electron barrier": {"bar": "missed, with an error in a change of 0.42 eV, against a bar of 0.40 and 1.50 for predicting no change, once two partly finished cases are counted", "least_change_taken_as_resolved": "0.45 eV"}}, "failed": {"a barrier's change between two contacts on one III–V crystal": "an error in a change of 0.22 eV, against a bar of 0.40 and 0.17 for predicting no change", "a barrier's change between two nitrides or other such compounds on Si or Ge": "an error in a change of 0.36 eV, against a bar of 0.40 and 0.26 for predicting no change"}}, "notes": ["every interface is clean and at 0 K; the search lets the outer 3 to 4 Å of each crystal mix, which for a reactive metal can take up most or all of the contact, as that may be only 11 Å thick", "the search is short and can miss the lowest arrangement, and the barriers have no image lowering or band bending", "the k-mesh is shifted to leave out the zone's centre, so states at a band's very edge aren't sampled; a negative barrier means that the Fermi level lies in the band, and its size is rough", "VASP supplied the band edges' small steps from the k-mesh to the true extrema, and the spin–orbit shift"], "electron_barrier_eV": 1.14, "hole_barrier_eV": 0.81, "hse06_band_gap_eV": 1.96, "interface_energy_J_per_m2": 1.43, "interface_energy_with_no_reservoir_J_per_m2": 1.93, "values_are": "means over the cells", "cells_without_a_result": 0, "barrier_standard_error_eV": 0.1, "barrier_standard_error_is": "from the 0.14 eV by which such a contact's cells usually scatter", "chemical_potentials_against_the_elements_eV": {"Zn": -0.57, "Te": -0.57, "Rh": -0.81, "Si": -0.81}, "cells": [{"contact_face": "(110)", "contact_strains_percent": [6.6, 6.6], "area_angstrom2": 105.8, "formula": "Rh48Si40Te49Zn48", "electron_barrier_eV": 1.15, "hole_barrier_eV": 0.8, "interface_energy_J_per_m2": 1.42, "rough_electron_barriers_at_the_semiconductors_upper_and_lower_faces_from_the_field_in_its_middle_eV": [1.08, 1.23], "k_mesh": [4, 2, 1], "largest_force_eV_per_angstrom": 0.101, "relaxation_settled": true, "thickest_mixed_layer_angstrom": 0.3, "contact_atoms": 88, "contact_atoms_over_3.6_angstrom_from_the_semiconductors": 50, "structure_from_the_learned_potential": {"lattice_angstrom": [[8.647, 0.0, 0.0], [0.0, 12.229, 0.0], [3.581, -4.464, 38.135]], "species": ["Rh", "Rh", "Rh", "Si", "Si", "Si", "Si", "Si", "Si", "Si", "Si", "Si", "Rh", "Si", "Rh", "Rh", "Si", "Si", "Rh", "Rh", "Rh", "Rh", "Rh", "Rh", "Si", "Si", "Rh", "Zn", "Rh", "Rh", "Zn", "Te", "Te", "Zn", "Te", "Te", "Zn", "Te", "Te", "Te", "Te", "Te", "Zn", "Zn", "Zn", "Zn", "Zn", "Te", "Zn", "Zn", "Zn", "Te", "Te", "Te", "Te", "Te", "Te", "Te", "Zn", "Zn", "Zn", "Zn", "Te", "Te", "Te", "Te", "Zn", "Zn", "Zn", "Zn", "Te", "Te", "Te", "Te", "Zn", "Zn", "Zn", "Zn", "Te", "Te", "Te", "Te", "Zn", "Zn", "Zn", "Zn", "Te", "Te", "Te", "Te", "Zn", "Zn", "Zn", "Zn", "Te", "Te", "Te", "Te", "Zn", "Zn", "Zn", "Zn", "Te", "Zn", "Te", "Zn", "Te", "Zn", "Zn", "Te", "Zn", "Te", "Zn", "Zn", "Zn", "Te", "Te", "Te", "Te", "Te", "Zn", "Te", "Zn", "Zn", "Te", "Rh", "Rh", "Rh", "Zn", "Si", "Si", "Rh", "Rh", "Rh", "Rh", "Rh", "Rh", "Si", "Si", "Si", "Rh", "Rh", "Rh", "Si", "Si", "Si", "Si", "Si", "Si", "Rh", "Si", "Si", "Rh", "Si", "Rh", "Rh", "Rh", "Rh", "Rh", "Rh", "Rh", "Rh", "Rh", "Rh", "Si", "Si", "Si", "Si", "Si", "Si", "Si", "Si", "Si", "Si", "Si", "Si", "Rh", "Rh", "Rh", "Rh", "Rh", "Rh", "Rh", "Rh", "Rh"], "cartesian_positions_angstrom": [[6.24, 5.731, -16.846], [0.5, 1.671, -16.825], [3.398, 9.852, -16.78], [5.762, 9.782, -16.746], [2.882, 1.524, -16.712], [0.027, 5.651, -16.698], [1.002, 11.508, -16.197], [3.775, 7.468, -16.184], [6.69, 3.359, -16.167], [6.564, 0.294, -15.813], [3.752, 4.444, -15.697], [0.827, 8.352, -15.64], [7.559, 9.786, -15.188], [6.697, 7.39, -15.145], [4.592, 1.462, -15.129], [1.937, 5.992, -15.157], [0.846, 3.3, -15.053], [3.804, 11.445, -14.826], [7.736, 4.919, -14.582], [7.545, 1.958, -14.489], [4.702, 9.165, -14.44], [1.696, 0.908, -14.429], [1.768, 10.158, -14.407], [4.706, 6.212, -14.344], [8.562, 11.727, -13.861], [2.786, 7.879, -13.82], [2.801, 3.607, -13.74], [5.467, 3.579, -13.664], [6.2, 11.737, -13.602], [8.526, 7.618, -13.578], [0.931, 5.107, -12.824], [6.572, 9.336, -12.628], [6.61, 5.994, -12.406], [3.54, 5.418, -12.14], [6.591, 1.694, -12.022], [2.379, 1.697, -11.965], [4.359, 0.059, -11.941], [1.79, 7.541, -11.492], [0.061, 10.975, -9.872], [0.027, 4.556, -9.853], [4.292, 10.74, -9.752], [4.267, 4.537, -9.699], [6.513, 3.128, -9.605], [2.097, 3.011, -9.583], [2.048, 9.346, -9.523], [6.611, 9.552, -9.449], [0.015, 6.053, -7.632], [6.514, 7.652, -7.633], [4.327, 6.132, -7.574], [8.638, 12.198, -7.567], [4.323, 12.228, -7.551], [6.479, 1.508, -7.552], [2.15, 7.636, -7.533], [2.154, 1.477, -7.502], [0.0, 10.701, -5.405], [0.0, 4.586, -5.405], [4.324, 10.701, -5.405], [4.324, 4.586, -5.405], [2.162, 3.057, -5.405], [2.162, 9.172, -5.405], [6.486, 3.057, -5.405], [6.486, 9.172, -5.405], [2.162, 1.529, -3.243], [2.162, 7.643, -3.243], [6.486, 1.529, -3.243], [6.486, 7.643, -3.243], [4.324, 6.115, -3.243], [4.324, 0.0, -3.243], [0.0, 6.115, -3.243], [0.0, 0.0, -3.243], [4.324, 4.586, -1.081], [4.324, 10.701, -1.081], [0.0, 4.586, -1.081], [0.0, 10.701, -1.081], [6.486, 9.172, -1.081], [6.486, 3.057, -1.081], [2.162, 9.172, -1.081], [2.162, 3.057, -1.081], [6.486, 7.643, 1.081], [6.486, 1.529, 1.081], [2.162, 7.643, 1.081], [2.162, 1.529, 1.081], [0.0, 0.0, 1.081], [0.0, 6.115, 1.081], [4.324, 0.0, 1.081], [4.324, 6.115, 1.081], [0.0, 10.701, 3.243], [0.0, 4.586, 3.243], [4.324, 10.701, 3.243], [4.324, 4.586, 3.243], [2.162, 3.057, 3.243], [2.162, 9.172, 3.243], [6.486, 3.057, 3.243], [6.486, 9.172, 3.243], [2.162, 1.529, 5.405], [2.162, 7.643, 5.405], [6.486, 1.529, 5.405], [6.486, 7.643, 5.405], [4.324, 6.115, 5.405], [4.324, 0.0, 5.405], [0.0, 6.115, 5.405], [0.0, 0.0, 5.405], [0.002, 10.578, 7.495], [6.547, 3.114, 7.495], [4.343, 4.538, 7.506], [2.14, 3.091, 7.56], [4.291, 10.712, 7.57], [6.416, 9.138, 7.592], [2.201, 9.096, 7.625], [0.015, 4.681, 7.656], [0.096, 12.228, 9.481], [6.57, 1.461, 9.544], [8.556, 6.471, 9.64], [4.351, 6.051, 9.613], [4.283, 0.112, 9.638], [2.121, 1.603, 9.749], [6.331, 7.786, 9.872], [2.269, 7.641, 9.904], [4.179, 3.927, 11.586], [0.592, 10.854, 11.698], [6.679, 2.798, 11.758], [4.648, 10.932, 11.871], [3.677, 8.423, 12.24], [1.659, 1.975, 12.469], [7.798, 5.834, 12.436], [2.609, 11.728, 13.298], [5.716, 7.422, 13.383], [8.42, 3.462, 13.482], [1.569, 9.206, 13.523], [7.5, 1.138, 13.639], [4.588, 5.346, 13.654], [5.534, 2.689, 14.146], [2.787, 3.832, 14.11], [5.471, 12.013, 14.123], [8.263, 11.073, 14.163], [2.746, 6.899, 14.174], [8.467, 7.516, 14.333], [3.61, 1.311, 14.654], [6.599, 9.41, 14.639], [0.893, 5.313, 14.72], [4.156, 9.463, 14.786], [1.082, 1.334, 14.893], [6.638, 5.237, 14.956], [1.664, 11.286, 15.413], [7.429, 3.075, 15.551], [4.674, 7.278, 15.487], [4.577, 4.042, 15.89], [1.662, 8.081, 15.893], [7.362, 12.181, 15.982], [8.22, 9.308, 16.492], [4.604, 11.118, 16.396], [1.823, 2.944, 16.418], [5.322, 1.146, 16.547], [7.481, 7.0, 16.469], [2.451, 5.208, 16.535], [8.269, 1.815, 17.301], [5.355, 5.956, 17.292], [2.503, 9.992, 17.148], [2.44, 0.777, 17.362], [8.176, 4.864, 17.38], [5.325, 8.977, 17.372], [6.976, 11.42, 18.153], [4.059, 3.302, 18.074], [1.21, 7.38, 18.087], [0.718, 11.392, 18.1], [6.452, 3.241, 18.16], [3.598, 7.383, 18.15], [1.556, 5.046, 18.688], [7.354, 9.098, 18.682], [4.437, 0.97, 18.714], [1.625, 2.047, 19.128], [7.435, 6.116, 19.179], [4.573, 10.236, 19.166], [7.514, 0.895, 19.765], [4.532, 5.025, 19.707], [1.735, 9.057, 19.716], [8.209, 3.186, 19.774], [5.403, 7.284, 19.767], [2.472, 11.3, 19.728], [2.464, 3.878, 20.469], [8.315, 7.968, 20.468], [5.392, 12.08, 20.523], [5.28, 2.886, 20.56], [2.515, 6.873, 20.569], [8.217, 10.966, 20.687]]}, "structure_relaxed_in_r2scan": {"lattice_angstrom": [[8.647, 0.0, 0.0], [0.0, 12.229, 0.0], [3.586, -4.473, 38.14]], "species": ["Rh", "Rh", "Rh", "Si", "Si", "Si", "Si", "Si", "Si", "Si", "Si", "Si", "Rh", "Si", "Rh", "Rh", "Si", "Si", "Rh", "Rh", "Rh", "Rh", "Rh", "Rh", "Si", "Si", "Rh", "Zn", "Rh", "Rh", "Zn", "Te", "Te", "Zn", "Te", "Te", "Zn", "Te", "Te", "Te", "Te", "Te", "Zn", "Zn", "Zn", "Zn", "Zn", "Te", "Zn", "Zn", "Zn", "Te", "Te", "Te", "Te", "Te", "Te", "Te", "Zn", "Zn", "Zn", "Zn", "Te", "Te", "Te", "Te", "Zn", "Zn", "Zn", "Zn", "Te", "Te", "Te", "Te", "Zn", "Zn", "Zn", "Zn", "Te", "Te", "Te", "Te", "Zn", "Zn", "Zn", "Zn", "Te", "Te", "Te", "Te", "Zn", "Zn", "Zn", "Zn", "Te", "Te", "Te", "Te", "Zn", "Zn", "Zn", "Zn", "Te", "Zn", "Te", "Zn", "Te", "Zn", "Zn", "Te", "Zn", "Te", "Zn", "Zn", "Zn", "Te", "Te", "Te", "Te", "Te", "Zn", "Te", "Zn", "Zn", "Te", "Rh", "Rh", "Rh", "Zn", "Si", "Si", "Rh", "Rh", "Rh", "Rh", "Rh", "Rh", "Si", "Si", "Si", "Rh", "Rh", "Rh", "Si", "Si", "Si", "Si", "Si", "Si", "Rh", "Si", "Si", "Rh", "Si", "Rh", "Rh", "Rh", "Rh", "Rh", "Rh", "Rh", "Rh", "Rh", "Rh", "Si", "Si", "Si", "Si", "Si", "Si", "Si", "Si", "Si", "Si", "Si", "Si", "Rh", "Rh", "Rh", "Rh", "Rh", "Rh", "Rh", "Rh", "Rh"], "cartesian_positions_angstrom": [[6.258, 5.732, -16.827], [0.509, 1.672, -16.842], [3.44, 9.879, -16.796], [5.781, 9.775, -16.784], [2.894, 1.559, -16.743], [0.026, 5.668, -16.685], [1.017, 11.52, -16.24], [3.75, 7.5, -16.202], [6.696, 3.386, -16.208], [6.551, 0.214, -15.829], [3.724, 4.498, -15.743], [0.802, 8.32, -15.606], [7.569, 9.8, -15.193], [6.626, 7.422, -15.172], [4.582, 1.374, -15.118], [1.936, 6.075, -15.195], [0.844, 3.236, -15.062], [3.784, 11.413, -14.866], [7.794, 4.839, -14.613], [7.463, 1.95, -14.543], [4.716, 9.145, -14.465], [1.71, 0.913, -14.474], [1.751, 10.187, -14.453], [4.653, 6.221, -14.37], [8.586, 11.723, -13.905], [2.794, 7.909, -13.844], [2.809, 3.629, -13.795], [5.482, 3.522, -13.674], [6.286, 11.747, -13.558], [8.38, 7.542, -13.592], [0.956, 5.174, -12.872], [6.537, 9.328, -12.612], [6.549, 5.866, -12.445], [3.553, 5.399, -12.137], [6.768, 1.628, -11.955], [2.411, 1.744, -11.999], [4.473, 0.201, -11.869], [1.8, 7.571, -11.522], [0.071, 10.952, -9.86], [0.012, 4.563, -9.849], [4.29, 10.762, -9.744], [4.234, 4.548, -9.677], [6.468, 3.166, -9.6], [2.072, 3.009, -9.59], [2.069, 9.344, -9.517], [6.596, 9.554, -9.461], [0.004, 6.046, -7.644], [6.511, 7.654, -7.633], [4.322, 6.144, -7.572], [8.637, 12.194, -7.58], [4.321, 12.236, -7.555], [6.48, 1.515, -7.555], [2.143, 7.63, -7.526], [2.148, 1.477, -7.497], [0.0, 10.701, -5.405], [0.0, 4.586, -5.405], [4.324, 10.701, -5.405], [4.324, 4.586, -5.405], [2.162, 3.057, -5.405], [2.162, 9.172, -5.405], [6.486, 3.057, -5.405], [6.486, 9.172, -5.405], [2.162, 1.529, -3.243], [2.162, 7.643, -3.243], [6.486, 1.529, -3.243], [6.486, 7.643, -3.243], [4.324, 6.115, -3.243], [4.324, 0.0, -3.243], [0.0, 6.115, -3.243], [0.0, 0.0, -3.243], [4.324, 4.586, -1.081], [4.324, 10.701, -1.081], [0.0, 4.586, -1.081], [0.0, 10.701, -1.081], [6.486, 9.172, -1.081], [6.486, 3.057, -1.081], [2.162, 9.172, -1.081], [2.162, 3.057, -1.081], [6.486, 7.643, 1.081], [6.486, 1.529, 1.081], [2.162, 7.643, 1.081], [2.162, 1.529, 1.081], [0.0, 0.0, 1.081], [0.0, 6.115, 1.081], [4.324, 0.0, 1.081], [4.324, 6.115, 1.081], [0.0, 10.701, 3.243], [0.0, 4.586, 3.243], [4.324, 10.701, 3.243], [4.324, 4.586, 3.243], [2.162, 3.057, 3.243], [2.162, 9.172, 3.243], [6.486, 3.057, 3.243], [6.486, 9.172, 3.243], [2.162, 1.529, 5.405], [2.162, 7.643, 5.405], [6.486, 1.529, 5.405], [6.486, 7.643, 5.405], [4.324, 6.115, 5.405], [4.324, 0.0, 5.405], [0.0, 6.115, 5.405], [0.0, 0.0, 5.405], [-0.004, 10.575, 7.495], [6.544, 3.124, 7.498], [4.341, 4.544, 7.503], [2.145, 3.085, 7.572], [4.292, 10.723, 7.576], [6.403, 9.132, 7.6], [2.208, 9.102, 7.639], [0.022, 4.682, 7.638], [0.087, 12.213, 9.5], [6.572, 1.471, 9.536], [8.573, 6.523, 9.558], [4.357, 6.062, 9.619], [4.276, 0.14, 9.658], [2.098, 1.607, 9.754], [6.338, 7.796, 9.875], [2.283, 7.652, 9.915], [4.153, 3.972, 11.534], [0.659, 10.822, 11.693], [6.515, 2.698, 11.806], [4.616, 10.966, 11.896], [3.697, 8.441, 12.265], [1.701, 1.962, 12.499], [7.738, 5.828, 12.474], [2.63, 11.777, 13.345], [5.718, 7.431, 13.461], [8.413, 3.461, 13.446], [1.54, 9.237, 13.596], [7.471, 1.14, 13.622], [4.6, 5.35, 13.647], [5.614, 2.647, 14.228], [2.849, 3.795, 14.051], [5.454, 11.973, 14.162], [8.264, 11.135, 14.175], [2.742, 6.912, 14.17], [8.516, 7.447, 14.335], [3.603, 1.322, 14.721], [6.589, 9.462, 14.63], [0.969, 5.265, 14.631], [4.149, 9.441, 14.799], [1.048, 1.392, 14.924], [6.648, 5.177, 14.942], [1.627, 11.336, 15.444], [7.539, 3.047, 15.553], [4.63, 7.275, 15.534], [4.597, 4.052, 15.879], [1.658, 8.098, 15.9], [7.33, 12.196, 15.995], [8.18, 9.252, 16.448], [4.57, 11.102, 16.424], [1.75, 2.97, 16.486], [5.268, 1.106, 16.561], [7.496, 6.953, 16.448], [2.481, 5.179, 16.488], [8.258, 1.785, 17.357], [5.395, 5.955, 17.28], [2.493, 10.01, 17.13], [2.418, 0.796, 17.361], [8.201, 4.811, 17.372], [5.295, 8.964, 17.39], [6.988, 11.393, 18.152], [4.078, 3.32, 18.062], [1.232, 7.355, 18.074], [0.713, 11.404, 18.109], [6.457, 3.255, 18.191], [3.61, 7.372, 18.171], [1.586, 5.034, 18.663], [7.343, 9.068, 18.652], [4.392, 1.0, 18.741], [1.631, 2.055, 19.154], [7.47, 6.123, 19.156], [4.59, 10.269, 19.165], [7.489, 0.895, 19.753], [4.527, 5.031, 19.713], [1.745, 9.039, 19.706], [8.218, 3.174, 19.789], [5.439, 7.269, 19.752], [2.472, 11.281, 19.705], [2.47, 3.876, 20.479], [8.333, 7.974, 20.449], [5.397, 12.103, 20.521], [5.27, 2.884, 20.537], [2.565, 6.84, 20.541], [8.212, 10.955, 20.714]]}}, {"contact_face": "(110)", "contact_strains_percent": [6.6, 6.6], "area_angstrom2": 105.8, "formula": "Rh55Si48Te53Zn52", "electron_barrier_eV": 1.13, "hole_barrier_eV": 0.82, "interface_energy_J_per_m2": 1.44, "rough_electron_barriers_at_the_semiconductors_upper_and_lower_faces_from_the_field_in_its_middle_eV": [1.21, 1.06], "k_mesh": [4, 2, 1], "largest_force_eV_per_angstrom": 0.057, "relaxation_settled": true, "thickest_mixed_layer_angstrom": 0.0, "contact_atoms": 103, "contact_atoms_over_3.6_angstrom_from_the_semiconductors": 66, "structure_from_the_learned_potential": {"lattice_angstrom": [[8.647, 0.0, 0.0], [0.0, 12.229, 0.0], [0.772, 2.786, 42.415]], "species": ["Rh", "Rh", "Rh", "Rh", "Rh", "Rh", "Si", "Si", "Si", "Si", "Si", "Si", "Si", "Si", "Si", "Si", "Rh", "Si", "Si", "Rh", "Rh", "Rh", "Rh", "Rh", "Rh", "Rh", "Rh", "Rh", "Zn", "Te", "Zn", "Zn", "Zn", "Te", "Te", "Te", "Te", "Te", "Zn", "Zn", "Te", "Te", "Zn", "Zn", "Te", "Zn", "Zn", "Zn", "Te", "Te", "Zn", "Te", "Te", "Te", "Te", "Te", "Zn", "Zn", "Zn", "Zn", "Te", "Te", "Te", "Te", "Zn", "Zn", "Zn", "Zn", "Te", "Te", "Te", "Te", "Zn", "Zn", "Zn", "Zn", "Te", "Te", "Te", "Te", "Zn", "Zn", "Zn", "Zn", "Te", "Te", "Te", "Te", "Zn", "Zn", "Zn", "Zn", "Te", "Te", "Te", "Te", "Zn", "Zn", "Zn", "Zn", "Zn", "Te", "Zn", "Te", "Te", "Zn", "Zn", "Te", "Zn", "Zn", "Te", "Te", "Te", "Te", "Zn", "Zn", "Zn", "Te", "Zn", "Zn", "Zn", "Te", "Te", "Te", "Te", "Zn", "Te", "Te", "Te", "Zn", "Zn", "Te", "Zn", "Rh", "Rh", "Rh", "Rh", "Rh", "Rh", "Rh", "Si", "Si", "Rh", "Rh", "Si", "Si", "Si", "Si", "Si", "Si", "Si", "Si", "Si", "Rh", "Si", "Rh", "Rh", "Rh", "Rh", "Rh", "Rh", "Rh", "Rh", "Rh", "Rh", "Rh", "Si", "Si", "Si", "Si", "Si", "Si", "Si", "Si", "Si", "Si", "Si", "Si", "Rh", "Rh", "Rh", "Rh", "Rh", "Rh", "Rh", "Rh", "Rh", "Rh", "Rh", "Rh", "Si", "Si", "Si", "Si", "Si", "Si", "Si", "Si", "Si", "Si", "Si", "Si", "Rh", "Rh", "Rh", "Rh", "Rh", "Rh"], "cartesian_positions_angstrom": [[4.029, 7.212, -16.75], [0.98, 11.372, -16.681], [6.786, 3.097, -16.659], [8.106, 8.78, -16.113], [2.53, 4.665, -16.083], [5.158, 0.537, -16.082], [2.761, 0.699, -15.922], [5.66, 8.826, -15.892], [8.549, 4.653, -15.881], [4.708, 2.833, -15.45], [2.013, 6.998, -15.336], [7.611, 11.036, -15.343], [7.67, 1.869, -14.932], [1.857, 10.065, -14.98], [4.626, 5.925, -14.856], [7.595, 7.094, -14.437], [3.765, 8.659, -14.384], [4.682, 11.055, -14.375], [1.812, 3.14, -14.296], [6.692, 4.897, -14.245], [1.024, 0.895, -14.243], [0.948, 5.348, -13.949], [6.669, 9.331, -13.748], [0.879, 8.338, -13.755], [6.679, 0.149, -13.715], [3.833, 1.132, -13.722], [3.94, 4.012, -13.66], [2.705, 10.786, -12.964], [8.593, 10.921, -12.725], [5.955, 2.578, -12.526], [4.529, 6.144, -12.245], [8.016, 5.772, -12.088], [5.509, 10.934, -11.969], [2.627, 8.142, -11.91], [2.076, 0.934, -11.826], [6.463, 7.823, -11.543], [4.161, 4.68, -9.877], [8.627, 4.525, -9.831], [2.135, 2.969, -9.801], [6.332, 3.193, -9.788], [0.012, 10.736, -9.763], [4.463, 10.777, -9.566], [2.221, 9.371, -9.549], [6.588, 9.225, -9.319], [6.518, 1.619, -7.649], [0.026, 6.043, -7.6], [4.256, 6.06, -7.585], [-0.002, 12.229, -7.586], [2.158, 1.548, -7.581], [2.146, 7.634, -7.577], [4.377, 0.136, -7.458], [6.479, 7.494, -7.434], [0.0, 10.701, -5.405], [0.0, 4.586, -5.405], [4.324, 10.701, -5.405], [4.324, 4.586, -5.405], [2.162, 3.057, -5.405], [2.162, 9.172, -5.405], [6.486, 3.057, -5.405], [6.486, 9.172, -5.405], [2.162, 1.529, -3.243], [2.162, 7.643, -3.243], [6.486, 1.529, -3.243], [6.486, 7.643, -3.243], [4.324, 6.115, -3.243], [4.324, 0.0, -3.243], [0.0, 6.115, -3.243], [0.0, 0.0, -3.243], [4.324, 4.586, -1.081], [4.324, 10.701, -1.081], [0.0, 4.586, -1.081], [0.0, 10.701, -1.081], [6.486, 9.172, -1.081], [6.486, 3.057, -1.081], [2.162, 9.172, -1.081], [2.162, 3.057, -1.081], [6.486, 7.643, 1.081], [6.486, 1.529, 1.081], [2.162, 7.643, 1.081], [2.162, 1.529, 1.081], [0.0, 0.0, 1.081], [0.0, 6.115, 1.081], [4.324, 0.0, 1.081], [4.324, 6.115, 1.081], [0.0, 10.701, 3.243], [0.0, 4.586, 3.243], [4.324, 10.701, 3.243], [4.324, 4.586, 3.243], [2.162, 3.057, 3.243], [2.162, 9.172, 3.243], [6.486, 3.057, 3.243], [6.486, 9.172, 3.243], [2.162, 1.529, 5.405], [2.162, 7.643, 5.405], [6.486, 1.529, 5.405], [6.486, 7.643, 5.405], [4.324, 6.115, 5.405], [4.324, 0.0, 5.405], [0.0, 6.115, 5.405], [0.0, 0.0, 5.405], [2.166, 9.198, 7.533], [4.334, 4.556, 7.551], [6.47, 9.2, 7.544], [0.014, 4.588, 7.57], [8.643, 10.701, 7.576], [6.515, 3.041, 7.571], [2.161, 3.031, 7.568], [4.316, 10.744, 7.598], [4.302, 6.17, 9.639], [8.625, 6.174, 9.684], [2.16, 7.68, 9.685], [6.462, 7.663, 9.699], [6.559, 1.485, 9.728], [2.117, 1.48, 9.746], [4.365, 0.038, 9.796], [8.648, 12.08, 9.845], [1.962, 3.451, 11.426], [4.325, 4.486, 11.706], [2.292, 9.3, 11.792], [6.552, 9.26, 11.784], [6.545, 3.001, 11.848], [8.476, 4.819, 11.956], [4.461, 10.792, 11.971], [0.076, 10.691, 12.101], [2.51, 7.425, 13.713], [4.166, 5.315, 14.158], [6.421, 8.114, 14.261], [6.182, 1.972, 14.266], [2.548, 0.501, 14.445], [0.01, 6.58, 14.413], [4.982, 11.635, 14.672], [1.211, 3.87, 15.072], [8.331, 9.87, 15.186], [4.544, 7.087, 15.926], [4.934, 3.706, 15.983], [7.305, 12.147, 16.032], [1.656, 8.116, 16.061], [7.794, 2.787, 16.203], [1.574, 11.156, 16.283], [5.703, 9.753, 16.508], [6.329, 5.486, 16.543], [3.386, 9.558, 16.665], [0.017, 5.535, 16.709], [3.254, 1.236, 16.873], [0.68, 1.157, 16.896], [2.866, 3.604, 17.135], [5.35, 11.957, 17.278], [8.514, 7.729, 17.481], [2.627, 6.62, 17.572], [8.225, 10.824, 17.722], [5.533, 2.431, 17.758], [5.321, 7.863, 18.094], [8.346, 3.687, 18.332], [4.657, 5.478, 18.261], [2.502, 11.779, 18.442], [1.599, 9.465, 18.483], [7.472, 1.278, 18.533], [1.802, 4.753, 18.937], [7.294, 8.972, 19.0], [4.544, 0.749, 19.284], [4.574, 9.977, 19.166], [7.619, 5.904, 19.222], [1.743, 1.786, 19.252], [0.158, 11.453, 19.994], [3.079, 7.37, 19.867], [5.916, 3.368, 19.921], [6.392, 11.51, 19.955], [0.683, 7.516, 19.951], [3.532, 3.365, 19.93], [5.538, 5.715, 20.424], [8.425, 1.567, 20.618], [2.638, 9.67, 20.573], [5.474, 8.706, 20.938], [8.327, 4.614, 20.992], [2.589, 0.507, 21.023], [8.284, 9.814, 21.592], [2.593, 5.731, 21.515], [5.392, 1.661, 21.56], [7.564, 7.585, 21.547], [1.747, 3.523, 21.576], [4.675, 11.587, 21.673], [4.666, 6.841, 22.25], [7.458, 2.801, 22.331], [1.747, 10.908, 22.341], [1.83, 7.896, 22.43], [4.634, 3.832, 22.421], [7.571, 11.998, 22.485], [5.977, 9.421, 23.169], [0.123, 5.4, 23.193], [2.988, 1.346, 23.202], [3.593, 9.53, 23.215], [6.414, 5.388, 23.14], [0.628, 1.383, 23.242], [2.629, 3.694, 23.772], [5.585, 11.756, 23.845], [8.45, 7.714, 23.754], [2.636, 6.693, 24.232], [5.424, 2.55, 24.197], [8.42, 10.665, 24.202], [5.468, 7.766, 24.854], [8.29, 3.714, 24.848], [2.459, 11.905, 24.84], [4.678, 5.489, 24.755], [7.516, 1.447, 24.828], [1.88, 9.582, 24.859], [1.742, 4.892, 25.574], [4.573, 0.745, 25.584], [7.583, 8.856, 25.562]]}, "structure_relaxed_in_r2scan": {"lattice_angstrom": [[8.647, 0.0, 0.0], [0.0, 12.229, 0.0], [0.81, 2.77, 42.383]], "species": ["Rh", "Rh", "Rh", "Rh", "Rh", "Rh", "Si", "Si", "Si", "Si", "Si", "Si", "Si", "Si", "Si", "Si", "Rh", "Si", "Si", "Rh", "Rh", "Rh", "Rh", "Rh", "Rh", "Rh", "Rh", "Rh", "Zn", "Te", "Zn", "Zn", "Zn", "Te", "Te", "Te", "Te", "Te", "Zn", "Zn", "Te", "Te", "Zn", "Zn", "Te", "Zn", "Zn", "Zn", "Te", "Te", "Zn", "Te", "Te", "Te", "Te", "Te", "Zn", "Zn", "Zn", "Zn", "Te", "Te", "Te", "Te", "Zn", "Zn", "Zn", "Zn", "Te", "Te", "Te", "Te", "Zn", "Zn", "Zn", "Zn", "Te", "Te", "Te", "Te", "Zn", "Zn", "Zn", "Zn", "Te", "Te", "Te", "Te", "Zn", "Zn", "Zn", "Zn", "Te", "Te", "Te", "Te", "Zn", "Zn", "Zn", "Zn", "Zn", "Te", "Zn", "Te", "Te", "Zn", "Zn", "Te", "Zn", "Zn", "Te", "Te", "Te", "Te", "Zn", "Zn", "Zn", "Te", "Zn", "Zn", "Zn", "Te", "Te", "Te", "Te", "Zn", "Te", "Te", "Te", "Zn", "Zn", "Te", "Zn", "Rh", "Rh", "Rh", "Rh", "Rh", "Rh", "Rh", "Si", "Si", "Rh", "Rh", "Si", "Si", "Si", "Si", "Si", "Si", "Si", "Si", "Si", "Rh", "Si", "Rh", "Rh", "Rh", "Rh", "Rh", "Rh", "Rh", "Rh", "Rh", "Rh", "Rh", "Si", "Si", "Si", "Si", "Si", "Si", "Si", "Si", "Si", "Si", "Si", "Si", "Rh", "Rh", "Rh", "Rh", "Rh", "Rh", "Rh", "Rh", "Rh", "Rh", "Rh", "Rh", "Si", "Si", "Si", "Si", "Si", "Si", "Si", "Si", "Si", "Si", "Si", "Si", "Rh", "Rh", "Rh", "Rh", "Rh", "Rh"], "cartesian_positions_angstrom": [[4.036, 7.282, -16.662], [0.916, 11.458, -16.69], [6.72, 3.112, -16.643], [8.099, 8.783, -16.124], [2.602, 4.72, -16.041], [5.112, 0.552, -16.08], [2.718, 0.773, -15.913], [5.65, 8.865, -15.884], [8.498, 4.635, -15.885], [4.664, 2.836, -15.454], [2.025, 7.077, -15.377], [7.566, 11.01, -15.36], [7.609, 1.861, -14.926], [1.821, 10.181, -15.012], [4.679, 5.825, -14.953], [7.666, 7.069, -14.459], [3.762, 8.875, -14.348], [4.629, 11.154, -14.355], [1.783, 3.239, -14.28], [6.684, 4.886, -14.211], [1.02, 1.02, -14.204], [0.915, 5.473, -14.012], [6.732, 9.259, -13.763], [0.939, 8.432, -13.804], [6.662, 0.091, -13.739], [3.806, 1.169, -13.706], [3.959, 4.009, -13.636], [2.6, 10.903, -12.988], [8.56, 10.889, -12.687], [5.97, 2.574, -12.5], [4.641, 6.075, -12.236], [8.003, 5.654, -12.072], [5.572, 10.826, -12.001], [2.654, 7.957, -11.98], [2.054, 1.008, -11.809], [6.518, 7.786, -11.538], [4.184, 4.659, -9.84], [8.619, 4.513, -9.786], [2.135, 2.99, -9.772], [6.337, 3.152, -9.797], [0.048, 10.71, -9.766], [4.457, 10.751, -9.618], [2.247, 9.276, -9.673], [6.592, 9.219, -9.337], [6.523, 1.587, -7.638], [0.033, 6.06, -7.599], [4.25, 6.071, -7.589], [0.013, 12.215, -7.598], [2.168, 1.53, -7.57], [2.149, 7.647, -7.581], [4.382, 0.103, -7.495], [6.48, 7.505, -7.43], [0.0, 10.701, -5.405], [0.0, 4.586, -5.405], [4.324, 10.701, -5.405], [4.324, 4.586, -5.405], [2.162, 3.057, -5.405], [2.162, 9.172, -5.405], [6.486, 3.057, -5.405], [6.486, 9.172, -5.405], [2.162, 1.529, -3.243], [2.162, 7.643, -3.243], [6.486, 1.529, -3.243], [6.486, 7.643, -3.243], [4.324, 6.115, -3.243], [4.324, 0.0, -3.243], [0.0, 6.115, -3.243], [0.0, 0.0, -3.243], [4.324, 4.586, -1.081], [4.324, 10.701, -1.081], [0.0, 4.586, -1.081], [0.0, 10.701, -1.081], [6.486, 9.172, -1.081], [6.486, 3.057, -1.081], [2.162, 9.172, -1.081], [2.162, 3.057, -1.081], [6.486, 7.643, 1.081], [6.486, 1.529, 1.081], [2.162, 7.643, 1.081], [2.162, 1.529, 1.081], [0.0, 0.0, 1.081], [0.0, 6.115, 1.081], [4.324, 0.0, 1.081], [4.324, 6.115, 1.081], [0.0, 10.701, 3.243], [0.0, 4.586, 3.243], [4.324, 10.701, 3.243], [4.324, 4.586, 3.243], [2.162, 3.057, 3.243], [2.162, 9.172, 3.243], [6.486, 3.057, 3.243], [6.486, 9.172, 3.243], [2.162, 1.529, 5.405], [2.162, 7.643, 5.405], [6.486, 1.529, 5.405], [6.486, 7.643, 5.405], [4.324, 6.115, 5.405], [4.324, 0.0, 5.405], [0.0, 6.115, 5.405], [0.0, 0.0, 5.405], [2.175, 9.194, 7.544], [4.334, 4.555, 7.553], [6.471, 9.212, 7.543], [0.028, 4.584, 7.559], [8.654, 10.7, 7.574], [6.522, 3.055, 7.571], [2.167, 3.027, 7.575], [4.319, 10.748, 7.589], [4.31, 6.162, 9.656], [8.648, 6.17, 9.673], [2.177, 7.684, 9.7], [6.48, 7.64, 9.662], [6.583, 1.503, 9.721], [2.133, 1.486, 9.752], [4.389, 0.06, 9.78], [8.661, 12.089, 9.839], [1.999, 3.448, 11.454], [4.365, 4.481, 11.727], [2.323, 9.309, 11.825], [6.584, 9.201, 11.756], [6.582, 2.989, 11.871], [8.511, 4.822, 11.938], [4.515, 10.761, 11.902], [0.087, 10.671, 12.074], [2.553, 7.438, 13.739], [4.184, 5.317, 14.184], [6.471, 8.107, 14.26], [6.19, 2.008, 14.296], [2.661, 0.485, 14.508], [0.019, 6.522, 14.374], [5.048, 11.488, 14.584], [1.206, 3.828, 15.09], [8.3, 10.045, 15.055], [4.576, 7.111, 15.938], [4.956, 3.714, 16.017], [7.254, 12.165, 16.113], [1.636, 8.082, 16.081], [7.792, 2.762, 16.252], [1.538, 11.194, 16.327], [5.627, 9.787, 16.493], [6.325, 5.507, 16.546], [3.326, 9.586, 16.693], [-0.017, 5.537, 16.687], [3.216, 1.258, 16.954], [0.654, 1.127, 16.994], [2.86, 3.663, 17.14], [5.232, 11.986, 17.245], [8.502, 7.718, 17.522], [2.627, 6.616, 17.59], [8.197, 10.778, 17.727], [5.509, 2.386, 17.771], [5.292, 7.901, 18.128], [8.372, 3.669, 18.362], [4.657, 5.503, 18.239], [2.483, 11.774, 18.499], [1.587, 9.455, 18.474], [7.446, 1.308, 18.578], [1.802, 4.77, 18.948], [7.269, 8.967, 19.015], [4.514, 0.753, 19.34], [4.573, 10.017, 19.198], [7.657, 5.888, 19.227], [1.703, 1.812, 19.291], [0.171, 11.454, 19.976], [3.114, 7.4, 19.848], [5.894, 3.393, 19.922], [6.388, 11.543, 20.002], [0.696, 7.512, 19.963], [3.514, 3.343, 19.942], [5.561, 5.742, 20.404], [8.412, 1.565, 20.66], [2.64, 9.694, 20.568], [5.472, 8.698, 20.938], [8.3, 4.605, 21.01], [2.574, 0.498, 21.03], [8.312, 9.813, 21.577], [2.632, 5.741, 21.5], [5.394, 1.663, 21.558], [7.571, 7.599, 21.54], [1.729, 3.561, 21.576], [4.66, 11.588, 21.71], [4.676, 6.842, 22.251], [7.419, 2.806, 22.357], [1.739, 10.911, 22.352], [1.84, 7.892, 22.403], [4.609, 3.84, 22.402], [7.556, 11.989, 22.456], [5.943, 9.418, 23.188], [0.093, 5.387, 23.198], [2.955, 1.37, 23.189], [3.583, 9.515, 23.184], [6.384, 5.365, 23.142], [0.597, 1.364, 23.24], [2.609, 3.733, 23.772], [5.618, 11.761, 23.86], [8.479, 7.699, 23.739], [2.615, 6.731, 24.253], [5.383, 2.535, 24.174], [8.41, 10.631, 24.176], [5.484, 7.737, 24.82], [8.276, 3.702, 24.835], [2.459, 11.906, 24.799], [4.608, 5.454, 24.745], [7.472, 1.41, 24.818], [1.885, 9.552, 24.836], [1.712, 4.937, 25.602], [4.537, 0.748, 25.551], [7.577, 8.821, 25.532]]}}], "notes_on_the_results": {"notes": ["the search could add or remove atoms at the chemical potentials given, as if from a reservoir, and the interface energy includes what that gained; had the two crystals been their only source, with pure elements left over, the same cells would give 1.93 J/m², or less if those elements reacted in turn", "the calculated gap is 0.2 to 0.4 eV narrower than the measured one"]}, "run_times": ["structure search with the learned potential PET-MAD, 2 runs (185 to 208 atoms): 1,017 to 1,138 s each on 16 vCPUs (AMD EPYC).", "r²SCAN relaxation in our DFT code (185 atoms): 514 s on 16 vCPUs (AMD EPYC).", "r²SCAN single point in our DFT code (185 atoms): 348 s on 60 vCPUs (AMD EPYC).", "r²SCAN relaxation in our DFT code (208 atoms): 397 s on 60 vCPUs (Intel Xeon).", "r²SCAN single point in our DFT code (208 atoms): 354 s on 60 vCPUs (Intel Xeon)."]}